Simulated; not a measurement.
{"formula": "Ca2VO4", "space_group": "Pbam", "property": "electronic permittivity and Born charges", "method": {"name": "HSE06 perturbation theory, with the ions held, on the structure from r²SCAN+U (U = 1 eV on V), in its magnetic order", "program": "dft", "known_error": "In our tests of HSE06 on 15 magnetic insulators, beside four in which it gave no value or didn't finish, the electronic permittivity was typically 6% from the measured one, and no crystal's mean error was much over 10%, except in two compounds of Eu, whose values were 20 and 51% too high."}, "notes": ["The indices and the reflectance, at normal incidence, hold well below the gap and above the vibrations, and the polarisability is by Clausius and Mossotti's relation. A single permittivity is a mean over directions, and the single index and the reflectance follow from the mean electronic permittivity. The principal indices are listed lowest first, and the birefringence is their spread.", "Tensors have x along a and y in the plane of a and b, and a Born tensor is that of the atom at its site's listed position, with a row for each direction of the field. An element's sites are numbered in the structure's order.", "The remaining notes are on the crystal's structure and ground state.", "r²SCAN+U can choose the wrong magnetic order, or give one to a crystal that really has none.", "A U can give moments to a compound with one d electron that really has none, as it does the metal SrVO₃, and VO₂, whose ions really pair."], "caution": "Some of these results are doubtful; see the notes after them.", "structure": {"cell": {"a": 5.657, "b": 9.229, "c": 3.188}, "sites": [["Ca", "4g", 0.0807, 0.3203, 0], ["V", "2b", 0, 0, 0.5], ["O", "4g", 0.2173, 0.0499, 0], ["O", "4h", 0.1223, 0.8149, 0.5]], "relaxed_in": "r²SCAN+U (U = 1 eV on V)", "starting_structure": "a calculated one from the Open Quantum Materials Database"}, "values": {"electronic_permittivity": 4.16, "refractive_index": 2.04, "principal_refractive_indices": [1.95, 2.049, 2.114], "birefringence": 0.165, "reflectance_below_the_gap": 0.117, "electronic_polarisability_Å3_per_formula_unit": 10.2, "electronic_permittivity_tensor": [[3.8, 0, 0], [0, 4.2, 0], [0, 0, 4.47]], "born_charges_e": [{"site": "Ca", "mean": 2.44, "tensor": [[2.71, 0.21, 0], [0.68, 2.52, 0], [0, 0, 2.08]]}, {"site": "V", "mean": 4.78, "tensor": [[3.13, -0.69, 0], [-0.91, 5.28, 0], [0, 0, 5.94]]}, {"site": "O1", "mean": -2.38, "tensor": [[-2.3, -0.35, 0], [-0.3, -1.84, 0], [0, 0, -3.02]]}, {"site": "O2", "mean": -2.44, "tensor": [[-1.98, 0.54, 0], [0.71, -3.33, 0], [0, 0, -2.03]]}]}, "ground_state": {"method": "r²SCAN+U", "program": "dft", "energy_above_hull_meV_per_atom": 24, "magnetic_order": "ferromagnetic", "kind_of_order_is_decided_in_this_method": false}, "notes_on_the_results": {"notes": ["The structure's stability wasn't tested in HSE06. In r²SCAN+U a vibration at Γ is imaginary, at 109i cm⁻¹.", "The remaining notes are on the crystal's structure and ground state.", "Another structure of this formula, one built by analogy with a form of Ca₂MnO₄, in space group I4_1/acd, lies 12 meV per atom below the crystal.", "The magnetic order is undecided, since the lowest states are too close to rank with confidence."]}, "run_times": {"this_property": ["HSE06 single point (14 atoms, 24 k-points, spin-polarised): 48 s on 16 vCPUs (AMD EPYC).", "HSE06 DFPT permittivity and Born charges with their ground state (14 atoms, 24 k-points, spin-polarised): 7.5 min on 16 vCPUs (AMD EPYC).", "Together these used 2.2 vCPU-hours."]}}